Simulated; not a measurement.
{"formula": "LaAu5In", "space_group": "I-4m2", "property": "relaxed structure and formation energy", "method": {"name": "r²SCAN", "program": "dft", "known_error": "On alloys and other crystals with few anions or none in our tests, it missed measured formation enthalpies by 0.05 eV per atom and volumes by 1.5% on average. Its competing phases and elements may have used any of our builds. Put on one zero, their energies agreed within 0.13 meV per atom in nine of ten, but about one magnetic run in fifty ended in another state."}, "notes": ["A learned potential took the relaxation's first steps, and DFT finished it. No distortion of lower symmetry was looked for, except any that an order of spins or orbitals brings, so the crystal may be unstable against one.", "The values with spin–orbit coupling rest on a further run, with no atom moved. All the others leave it out.", "The hull is built from a list of measured and predicted phases of these elements, in the same method. Most of those were relaxed by a learned potential and then loosely by DFT, which in a few left the potential's cell as it was.", "In our tests the cohesive energies of 22 transition metals missed by 0.4 eV per atom on average, and a compound carries its elements' errors in proportion.", "The states at the Fermi level are averaged over about 0.1 eV.", "A label such as Au1 counts that element's sites, in the structure's order.", "The formation energy is relative to double hcp La, fcc Au and tetragonal In."], "values": {"formation_energy_eV_per_atom": -0.57, "energy_above_hull_meV_per_atom": 0, "cohesive_energy_eV_per_atom": 3.92, "band_gap_eV": 0.0, "states_at_fermi_level_per_eV_per_atom": 0.44, "unenhanced_sommerfeld_coefficient_mJ_per_K2_per_mol_of_atoms": 1.05, "density_g_per_cm3": 14.28, "volume_Å3_per_atom": 20.58, "magnetic_order": "none", "formation_energy_with_spin_orbit_eV_per_atom": -0.578, "band_gap_with_spin_orbit_eV": 0.0, "states_at_fermi_level_with_spin_orbit_per_eV_per_atom": 0.45, "dimensions_of_bonding": 3, "is_polar": false, "nearest_neighbours_Å": {"Au–In": 2.74, "Au–Au": 2.81, "La–Au": 3.14}, "neighbours": {"La": "12 Au (4 at 3.14 and 8 at 3.39 Å)", "Au1": "2 In at 2.74 Å and 8 Au at 2.96 Å", "Au2": "6 Au (2 at 2.81, 2 at 2.96 and 2 at 2.98 Å), 2 In at 2.96 Å and 3 La (1 at 3.14 and 2 at 3.39 Å)", "In": "10 Au (2 at 2.74 and 8 at 2.96 Å)"}, "shortest_distances_of_other_pairs_Å": {"La–In": 3.87}, "lowest_mixture_of_other_formulas": [{"formula": "La14Au51", "space_group": "P-6", "share_of_atoms": 0.563, "formation_energy_eV_per_atom": -0.712, "structure_is_from": "the Materials Project"}, {"formula": "AuIn", "space_group": "Cmcm", "share_of_atoms": 0.286, "formation_energy_eV_per_atom": -0.28, "structure_is_from": "our own calculations"}, {"formula": "LaAu6", "space_group": "C2/c", "share_of_atoms": 0.151, "formation_energy_eV_per_atom": -0.484, "structure_is_by_analogy": true}], "energy_above_that_mixture_meV_per_atom": -16}, "structure": {"cell": {"a": 7.246, "c": 5.486}, "sites": [["La", "2a", 0, 0, 0], ["Au", "2c", 0, 0.5, 0.25], ["Au", "8g", 0.3064, 0.3064, 0], ["In", "2d", 0, 0.5, 0.75]], "relaxed_in": "r²SCAN", "before_relaxation": {"source": "a calculated one, made by putting other elements into a structure from the Materials Project or the Crystallography Open Database and relaxing it with the learned potential PET-OMat", "space_group": "I-4m2", "cell": {"a": 7.298, "c": 5.539}, "sites": [["La", "2a", 0, 0, 0], ["Au", "2c", 0, 0.5, 0.25], ["Au", "8g", 0.3062, 0.3062, 0], ["In", "2d", 0, 0.5, 0.75]]}}, "notes_on_the_results": {"notes": ["Another structure of this formula, one built by analogy with a form of EuAu₅In, in space group P4/nmm, lies 3 meV per atom below the crystal, which counts as a tie, and has nearly the same volume.", "No lower state came from starting with parallel spins."]}, "run_times": {"relaxation_and_ground_state": ["r²SCAN single point, 5 runs (7 atoms): from 8 s (256 k-points, light settings) to 17 s (9×9×9 k-mesh) on 4 vCPUs (AMD EPYC), summing to 68 s.", "r²SCAN relaxation (7 atoms, 256 k-points, 4 steps): 19 s on 4 vCPUs (AMD EPYC).", "r²SCAN relaxation (7 atoms, 9×9×9 k-mesh, 4 steps): 14 s on 16 vCPUs (AMD EPYC).", "r²SCAN single point with band energies (7 atoms, 7×7×7 k-mesh, bands at 150 k-points): 27 s on 4 vCPUs (AMD EPYC).", "r²SCAN single point with density of states (7 atoms, 6×6×6 k-mesh, 12×12×12 k-mesh for the density of states): 25 s on 4 vCPUs (AMD EPYC).", "r²SCAN+SOC single point with density of states (7 atoms, 6×6×6 k-mesh, 12×12×12 k-mesh for the density of states): 24 s on 16 vCPUs (AMD EPYC).", "Together these used 19 vCPU-minutes."]}}